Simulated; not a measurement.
{"formula": "TlNiS", "space_group": "P2_1/c", "property": "relaxed structure and formation energy", "method": {"name": "r²SCAN+rVV10", "program": "our DFT code", "known_error": "On compounds with a large volume per atom in our tests, it missed measured formation enthalpies by 0.06 eV per atom and volumes by 1.7% on average. Its competing phases and elements may have used any of our builds. Put on one zero, their energies agreed within 0.13 meV per atom in nine of ten, but about one magnetic run in fifty ended in another state."}, "notes": ["The values with spin–orbit coupling rest on a further run, with no atom moved. All the others leave it out. In our tests on six compounds, our DFT code and VASP differed by 0.01 eV per atom on average in the coupling's effect on the formation energy.", "The hull is built from a list of measured and predicted phases of these elements, in the same method. Most of those were relaxed by a learned potential and then loosely by DFT, which in a few left the potential's cell as it was.", "In our tests the cohesive energies of 22 transition metals missed by 0.4 eV per atom on average, and a compound carries its elements' errors in proportion.", "Without spin–orbit coupling, which lowers free atoms of Tl, Pb, Bi and Po, the cohesive energy is too high.", "Our list of phases has no other structure of this formula, so none was compared."], "caution": "Some of these results are doubtful; see the notes after them.", "structure": {"cell": {"a": 6.108, "b": 6.221, "c": 7.49, "beta": 119.95}, "sites": [["Tl", "4e", 0.1428, 0.0935, 0.3634], ["Ni", "4e", 0.4605, 0.6475, 0.3868], ["S", "4e", 0.3649, 0.6485, 0.6292]], "relaxed_in": "r²SCAN+rVV10", "before_relaxation": {"source": "a calculated one from the Alexandria database", "space_group": "P2_1/c", "cell": {"a": 6.447, "b": 6.265, "c": 7.558, "beta": 119.14}, "sites": [["Tl", "4e", 0.1572, 0.0857, 0.3635], ["Ni", "4e", 0.4629, 0.6482, 0.3858], ["S", "4e", 0.3706, 0.6506, 0.6277]]}}, "values": {"formation_energy_eV_per_atom": -0.349, "energy_above_hull_meV_per_atom": 52, "cohesive_energy_eV_per_atom": 3.8, "band_gap_eV": 0.0, "states_at_fermi_level_per_eV_per_atom": 0.05, "unenhanced_sommerfeld_coefficient_mJ_per_K2_per_mol_of_atoms": 0.12, "density_g_per_cm3": 7.95, "volume_Å3_per_atom": 20.55, "magnetic_order": "none", "formation_energy_with_spin_orbit_eV_per_atom": -0.316, "band_gap_with_spin_orbit_eV": 0.0, "states_at_fermi_level_with_spin_orbit_per_eV_per_atom": 0.06, "dimensions_of_bonding": 3, "is_polar": false, "nearest_neighbours_Å": {"Ni–S": 2.13, "Tl–Ni": 2.73}, "neighbours": {"Tl": "3 Ni (1 at 2.73, 1 at 3.21 and 1 at 3.34 Å), 6 S at 3.09 to 3.52 Å and 3 Tl (1 at 3.49 and 2 at 3.56 Å) [1 more S at 3.88 Å]", "Ni": "3 S (1 at 2.13, 1 at 2.16 and 1 at 2.17 Å), 1 Ni at 2.38 Å and 3 Tl (1 at 2.73, 1 at 3.21 and 1 at 3.34 Å)", "S": "3 Ni (1 at 2.13, 1 at 2.16 and 1 at 2.17 Å) and 6 Tl at 3.09 to 3.52 Å"}, "lowest_mixture_of_other_formulas": [{"formula": "Ni3Tl2S2", "space_group": "R-3m", "share_of_atoms": 0.389, "formation_energy_eV_per_atom": -0.355, "structure_is_from": "the Materials Project"}, {"formula": "Tl2S", "space_group": "P3", "share_of_atoms": 0.333, "formation_energy_eV_per_atom": -0.418, "structure_is_from": "the Materials Project"}, {"formula": "Ni3S2", "space_group": "R32", "share_of_atoms": 0.278, "formation_energy_eV_per_atom": -0.445, "structure_is_from": "the Materials Project"}], "energy_above_that_mixture_meV_per_atom": 52}, "notes_on_the_results": {"notes": ["DFT reaches this structure both by itself and after a learned potential has taken the relaxation's first steps. No distortion of lower symmetry was looked for, except any that an order of spins or orbitals brings, so the crystal may be unstable against one.", "The states at the Fermi level are averaged over about 0.1 eV. Its bands overlap so little that this average may be what gives it most of them, so they and the Sommerfeld coefficient are only rough.", "Through its 6 S, Tl shares a face with 1 Tl, edges with 8 Tl and 5 Ni, and corners with 10 Tl (Tl–S–Tl 125 to 168°) and 8 Ni. Through its 3 S, Ni shares edges with 5 Tl and 1 Ni, and corners with 8 Tl and 4 Ni (Ni–S–Ni 130 to 134°).", "The crystal's strongest bonds, judged by their lengths, formed layers before its relaxation, and now form a three-dimensional network. A bond that joins them, Tl–Ni, has shortened from 3.51 to 3.21 Å.", "The formation energy is relative to hcp Tl, ferromagnetic fcc Ni and orthorhombic S₈.", "No lower state came from starting with parallel spins.", "It has no gap, as the valence and conduction bands overlap, by at least 0.15 eV.", "With spin–orbit coupling it has no gap, as the valence and conduction bands overlap by at least 0.18 eV. Without it there is none, as they overlap by at least 0.15 eV. The two overlaps come from different k-points, so a change in them needn't all be the coupling's.", "Its bands, in r²SCAN+rVV10, touch or overlap only slightly, and that functional can close a real gap."]}, "run_times": {"relaxation_and_ground_state": ["The learned potential PET-OMat, first guess at the structure, which DFT may not use (12 atoms): 10 s on 4 vCPUs (Intel Xeon).", "Our DFT code, r²SCAN+rVV10 single point, 6 runs (12 atoms): from 9 s (36 k-points, spin-polarised) to 51 s (192 k-points) on 4 vCPUs, summing to 1.9 min.", "Our DFT code, r²SCAN+rVV10 relaxation (12 atoms, 168 k-points, spin-polarised, 16 steps): 9 s on one H100 GPU.", "Our DFT code, r²SCAN+rVV10 relaxation (12 atoms, 168 k-points, spin-polarised, 16 steps): 68 s on 16 vCPUs (AMD EPYC).", "Our DFT code, r²SCAN+rVV10 relaxation, 5 runs (12 atoms): from 8 s (36 k-points, 5 steps) to 73 s (336 k-points, 5 steps) on 4 vCPUs, summing to 3.1 min.", "Our DFT code, r²SCAN+rVV10 single point with band energies, 2 runs (12 atoms, 192 k-points): 19 s (bands at 50 k-points) and 91 s (bands at 272 k-points) on 4 vCPUs (Intel Xeon).", "Our DFT code, r²SCAN+rVV10 single point with band energies (12 atoms, 192 k-points, bands at 15 k-points): 12 s on 16 vCPUs (AMD EPYC).", "Our DFT code, r²SCAN+rVV10 single point with density of states (12 atoms, 80 k-points, 640-point k-mesh for the density of states): 15 s on 16 vCPUs (AMD EPYC).", "Our DFT code, r²SCAN+rVV10+SOC single point with density of states (12 atoms, 80 k-points, 640-point k-mesh for the density of states): 2.8 min on 16 vCPUs (AMD EPYC).", "Our DFT code, r²SCAN+rVV10+SOC single point with band energies (12 atoms, 80 k-points, bands at 15 k-points): 59 s on 4 vCPUs (Intel Xeon Platinum 8259CL).", "Together these used 1.7 vCPU-hours and 9 s of an H100."]}}